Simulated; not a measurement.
{"formula": "Y2ScIn2", "space_group": "P4/mbm", "property": "optical response and colour of a metal", "method": {"name": "r²SCAN", "program": "dft", "known_error": "In our tests on 21 metals, its reflectance near 633 nm missed the measured one by 4 percentage points in the median, but by 19 to 28 in copper, TiN and AuAl₂, and in an earlier test by 38 in VN."}, "notes": ["The spectrum is that of independent particles, without local fields or spin–orbit coupling. The free electrons' damping isn't calculated, but taken as 0.1 eV. The transitions between bands are smeared by 0.1 eV, and their lifetimes, which would smooth peaks and dips, are left out.", "A reflectance is a flat surface's at normal incidence, and the colour is that of its mirror reflection in daylight. They and ε are means over polarisations. The film is free-standing and has that mean ε, and the sunlight is AM1.5G. The sphere is far smaller than the wavelength, and a value for a range is a mean over photon energy.", "The lowest plasmon is taken as the first energy at which ε₁ rises through zero with an ε₂ under 2, or under 5 if that zero is sharp. The strongest peak of energy loss can lie far higher. Over 8 eV ε₁ often grazes zero, so the plasmon can be many eV wide, and another zero could have counted. Its energy hasn't been tested against measurement."], "values": {"unscreened_plasma_energy_of_free_electrons_eV": 1.85, "least_unscreened_plasma_energy_over_polarisations_eV": 1.52, "polarisation_of_plasmon_and_onset": "along c", "lowest_plasmon_eV": 12.4, "interband_onset_eV": null, "reflectance_percent": {"450 nm": 38, "550 nm": 40, "633 nm": 49, "650 nm": 52}, "permittivity_at_633_nm": {"ε1": -2.6, "ε2": 8.8}, "interband_ε2": {"0.5 eV": 62, "0.75 eV": 47, "1 eV": 46, "1.25 eV": 33, "1.5 eV": 18, "2 eV": 8.6, "3 eV": 7.6, "5 eV": 11}, "plasmonic_quality_−ε1/ε2_at_633_nm": 0.29, "colour_CIELAB": {"L*": 71, "a*": 2, "b*": 3, "C*": 4}, "sunlight_absorbed_by_an_opaque_piece_percent": 46, "daylight_through_a_10_nm_film_percent": 42, "width_of_hyperbolic_range_eV": 0.0, "absorption_of_a_small_sphere_in_water_um2_per_um3": {"400 to 700 nm": 26, "700 to 1350 nm": 6.1}, "mean_interband_ε2_from_800_to_2500_nm": 40}, "structure": {"cell": {"a": 7.876, "c": 4.419}, "sites": [["Y", "4g", 0.1737, 0.6737, 0], ["Sc", "2b", 0, 0, 0.5], ["In", "4h", 0.3707, 0.8707, 0.5]], "relaxed_in": "r²SCAN", "starting_structure": "a calculated one from the Alexandria database"}, "ground_state": {"method": "r²SCAN", "program": "dft", "energy_above_hull_meV_per_atom": 40, "magnetic_order": "none"}, "notes_on_the_results": {"notes": ["The free electrons' plasma energy is 1.85 eV (1.5 across c and 2.4 along c). The plasmon is given for light polarised along c, where the crystal conducts best. That polarisation's ε₁ first rises through zero at 0.31 eV, but with an ε₂ of 32 that is too damped to count as a plasmon. The lowest zero that is sharp, or has little loss, is the plasmon at 12.40 eV.", "Up to 8 eV, the mean ε₂ of the transitions between bands has local peaks of 66 at 0.4 eV, 11 at 2.4 eV and 11 at 5.0 eV. For light polarised along c, the ε₂ of the transitions between bands is already over 1 at 0.3 eV, the lowest energy that is looked at, so no onset is given. A clear window, in which it stays under 1 just above the plasmon, is looked for only where the plasmon lies under 5 eV.", "At 633 nm, by axis, ε is −4.0 + 8.2i across c and 0.20 + 10i along c. Depending on the polarisation, it reflects 52% across c and 42% along c, a contrast of 10 points.", "The absorption of a small sphere of it in water has no strong, clear peak between 0.5 and 5 eV. The sphere's plasmon needs ε₁ near −3.5 and a small ε₂.", "From 2.40 eV to 2.96 eV, ε₁ is negative for one polarisation and positive for another, and that is the widest of several such stretches. But to count as hyperbolic it has to be larger in size than ε₂ in both, and no such range is 0.05 eV wide. Within that stretch it comes nearest at 2.84 eV, where ε is 1.5 + 7.7i across c and −1.4 + 6.7i along c."]}, "run_times": {"this_property": ["r²SCAN single point with independent-particle optics (10 atoms, 216 k-points, 165 bands, k·p interpolation between the k-points): 91 s on 4 vCPUs (AMD EPYC)."]}}